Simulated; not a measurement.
{"formula": "CaNiAs2O7", "space_group": "P2_1/c", "property": "electric field gradients and quadrupole couplings", "method": {"name": "r²SCAN+U (U = 2.4 eV on Ni)", "program": "our DFT code", "known_error": "In our tests on 74 crystals, none a known magnet or with a U, 83 quadrupole couplings lay typically 10% from the measured ones, but small ones can be far off, and in four salts with nearly degenerate d orbitals Fe's Mössbauer splittings were mostly 1.6 to 3 times too large."}, "notes": ["The gradients are for atoms at rest. Vzz is the tensor's principal value of largest size. A coupling is the size of eQVzz/h, for the isotope's tabulated quadrupole moment Q (Stone, IAEA, INDC(NDS)-0833, 2021). A site's number counts its element's sites in the structure's order.", "The gradient at Ni is less sure than the known error says. In our repeats of gradients over 0.3 × 10²¹ V/m² that passed our other checks, our DFT code's and VASP's sizes differed by over a quarter at 17 of 48 sites of Ni and 12 of 44 of Ir, against 4% of all others.", "The gradients are those of the magnetic state, whose order, uneven filling of the orbitals or slight distortion can give a site a gradient or an asymmetry that the structure's symmetry forbids. Where it makes a site's atoms differ, the largest is given. An NQR line leaves out the hyperfine field of that order, which would split it.", "The remaining notes are on the crystal's structure and ground state.", "In our tests on oxides of divalent Mn or Ni, the gap in r²SCAN with a U was mostly too narrow, by up to 1.8 eV.", "r²SCAN+U can choose the wrong magnetic order, or give one to a crystal that really has none."], "structure": {"cell": {"a": 7.338, "b": 8.93, "c": 9.3, "beta": 110.66}, "sites": [["Ca", "4e", 0.2438, 0.0636, 0.055], ["Ni", "4e", 0.3033, 0.0575, 0.6942], ["As", "4e", 0.0849, 0.7383, 0.7732], ["As", "4e", 0.4858, 0.6995, 0.0508], ["O", "4e", 0.0767, 0.6393, 0.6189], ["O", "4e", 0.1265, 0.2331, 0.6965], ["O", "4e", 0.1673, 0.5852, 0.2911], ["O", "4e", 0.2517, 0.6434, 0.9338], ["O", "4e", 0.3565, 0.1882, 0.5414], ["O", "4e", 0.4818, 0.083, 0.3028], ["O", "4e", 0.4965, 0.6191, 0.6003]], "relaxed_in": "r²SCAN+U (U = 2.4 eV on Ni)", "starting_structure": "a calculated one from the Materials Project"}, "values": {"sites": {"Ca": {"Vzz_1e21_V_per_m2": 2.75, "asymmetry": 0.53, "isotope": "43Ca", "quadrupole_coupling_size_MHz": 2.71, "highest_NQR_line_MHz": 0.565}, "Ni": {"Vzz_1e21_V_per_m2": 7.92, "asymmetry": 0.05, "isotope": "61Ni", "quadrupole_coupling_size_MHz": 31.0, "highest_NQR_line_MHz": 15.5}, "As1": {"Vzz_1e21_V_per_m2": 13.4, "asymmetry": 0.08, "Vzz_axis": "towards a neighbouring O", "isotope": "75As", "quadrupole_coupling_size_MHz": 101, "highest_NQR_line_MHz": 50.5}, "As2": {"Vzz_1e21_V_per_m2": 11.8, "asymmetry": 0.39, "Vzz_axis": "towards a neighbouring O", "isotope": "75As", "quadrupole_coupling_size_MHz": 88.4, "highest_NQR_line_MHz": 45.3}, "O1": {"Vzz_1e21_V_per_m2": 14.2, "asymmetry": 0.1, "isotope": "17O", "quadrupole_coupling_size_MHz": 8.78, "highest_NQR_line_MHz": 2.63}, "O2": {"Vzz_1e21_V_per_m2": 13.5, "asymmetry": 0.31, "isotope": "17O", "quadrupole_coupling_size_MHz": 8.33, "highest_NQR_line_MHz": 2.45}, "O3": {"Vzz_1e21_V_per_m2": 14.2, "asymmetry": 0.27, "isotope": "17O", "quadrupole_coupling_size_MHz": 8.82, "highest_NQR_line_MHz": 2.61}, "O4": {"Vzz_1e21_V_per_m2": 14.3, "asymmetry": 0.7, "isotope": "17O", "quadrupole_coupling_size_MHz": 8.83, "highest_NQR_line_MHz": 2.46}, "O5": {"Vzz_1e21_V_per_m2": 13.6, "asymmetry": 0.14, "isotope": "17O", "quadrupole_coupling_size_MHz": 8.43, "highest_NQR_line_MHz": 2.52}, "O6": {"Vzz_1e21_V_per_m2": 13.2, "asymmetry": 0.34, "isotope": "17O", "quadrupole_coupling_size_MHz": 8.2, "highest_NQR_line_MHz": 2.41}, "O7": {"Vzz_1e21_V_per_m2": 12.7, "asymmetry": 0.38, "isotope": "17O", "quadrupole_coupling_size_MHz": 7.84, "highest_NQR_line_MHz": 2.29}}}, "ground_state": {"method": "r²SCAN+U", "program": "our DFT code", "energy_above_hull_meV_per_atom": 19, "magnetic_order": "antiferromagnetic"}, "notes_on_the_results": {"notes": ["By Löwdin's projections, As1's p orbital along the axis of Vzz holds 0.66 electrons, and the two across it 0.66 each on average; As2's p orbital along the axis of Vzz holds 0.65 electrons, and the two across it 0.67 each on average. These counts move charge from anions to cations, so they compare only between sites with like neighbours, and to about 0.03 electron. In our tests an imbalance of under 0.2 electron followed the gradient poorly."]}, "run_times": {"this_property": ["Our DFT code, r²SCAN+U single point with electric field gradients (44 atoms, 72 k-points, spin-polarised): 2.7 min on 16 vCPUs (AMD EPYC).", "Our DFT code, r²SCAN+U single point (44 atoms, 72 k-points, spin-polarised): 4.2 min on 16 vCPUs (AMD EPYC).", "Together these used 1.8 vCPU-hours."]}}